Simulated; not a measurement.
{"material": "Fd-3m TiW(111) [bcc (111)] on P6₃/mmc Zr(0001)", "family": "joints between two conductors", "design": {"substrate": "Zr", "film": "TiW", "fit": 1}, "method": "One abrupt interface between two stoichiometric slabs in vacuum, at 0 K, with the film strained to the substrate. Indices are on the axes of each space group's standard setting. Each crystal was relaxed beforehand in r²SCAN+rVV10 in VASP. The learned potential PET-MAD ranked its faces and endings, and with D3 chose the arrangement, and but for magnetic metals and some other magnets set the film's thinning and inner displacements and each slab's far face, which DFT holds as they are. r²SCAN+rVV10 in our DFT code (PAW, 480 eV, dipole correction) relaxed up to 6 Å on each side of the interface, and the same atoms of each slab alone, for up to three pairs of endings. The values are those of the pair with the highest work of separation less the cost of its two cuts, which is the potential's less what the bare slabs gain in DFT.", "check_against_measurements": {"summary": "The works were compared with published values for 30 pairs. The 6 pairs of solid elements, whose values rest on estimated surface energies, were 0.27 J/m² off (root mean square), but the 24 of a metal on a carbide, nitride or boride, mostly measured as liquid drops and then raised by 28% (the median by which the solid metals' calculated surface energies exceed their liquids' measured surface tensions), were 1.3 J/m² too high on average, and their differences hardly beat predicting none (1.15 against 1.26 J/m²). The work functions of 41 faces, nearly all of elements, were 0.31 eV off, and 0.11 eV too low on average. Works between other compounds, and the distance, are unchecked. About a fifth of the library was added after this comparison: most of its magnets, ordered alloys and semimetals, every crystal of over 24 atoms, and those with Pr, Nd or a noble gas.", "properties": {"work of separation": {"bar": "missed, with an error in a change of 1.18 J/m², against a bar of 0.45 and 1.44 for predicting no change", "least_change_taken_as_resolved": "1.45 J/m²"}, "contact potential": {"bar": "missed, with an error in a change of 0.41 eV, against a bar of 0.30 and 0.82 for predicting no change", "least_change_taken_as_resolved": "0.45 eV"}}}, "warnings": ["Under this face, TiW's ordered cell has planes with unlike shares of Ti and W, where a random alloy's are alike. So its bare levels and the values belong to this ordering and ending, and needn't be the alloy's.", "TiW is a small ordered cell, which stands for a crystal whose mixed atoms are usually disordered.", "Nothing tests how far the two crystals would react in time, or whether this interface could be grown. Other faces, endings or oxygen contents can give very different values."], "substrate": {"formula": "Zr", "space_group": "P6_3/mmc", "lattice_lengths_A": [3.236, 3.236, 5.14], "face": "(0001)", "cells_in_the_ending": 1, "outer_planes_before_relaxing": "Zr, Zr at 2.6 Å", "bare_work_function_eV": 4.39}, "film": {"formula": "TiW", "space_group": "Fd-3m", "lattice_lengths_A": [6.341, 6.341, 6.341], "face": "(111)", "cells_in_the_ending": 1, "outer_planes_before_relaxing": "W, W at 0.9 Å, Ti at 1.8 Å, Ti at 2.7 Å", "on_the_relaxed_bare_face": "each element's outermost atom lies at a depth of 0.0 Å for W and 1.5 Å for Ti", "note": "The lattice lengths are the unstrained crystal's, and the bare levels the strained film's.", "bare_work_function_eV": 4.2}, "fit": "4 cells of TiW(111) on 7 of Zr(0001), with [01-1] along [5-4-10], in 63.5 Å² and 99 atoms; the film is strained by −4.5% and −4.5% in the plane and +5.1% along its normal", "values": {"work_of_separation_J_per_m2": 4.18, "shortest_distance_across_A": 2.68, "contact_potential_eV": -0.19}, "standard_errors": {}, "definitions": {"work_of_separation_J_per_m2": "The energy to part the interface into two relaxed slabs, with the film still strained.", "shortest_distance_across_A": "The shortest distance between an atom of the substrate and one of the film.", "contact_potential_eV": "The film's work function less the substrate's, on the bare faces that join."}, "search": ["the learned potential PET-MAD, with D3's dispersion, relaxed 48 placings of 3 pairs of endings, and has a work of separation of 4.75 J/m² for this one", "Zr ends, before relaxing and in one cell of its face, in Zr, Zr at 2.6 Å", "TiW ends, before relaxing and in one cell of its face, in W, W at 0.9 Å, Ti at 1.8 Å, Ti at 2.7 Å", "TiW's indices are on its ordered cell's axes, and its (111) is the (111) face of its parent bcc"], "other_endings": ["in the same DFT with TiW ending in Ti, W at 0.9 Å, W at 1.8 Å, Ti at 2.7 Å, which ranks 0.27 J/m² behind: contact potential −1.08 eV and work of separation 3.41 J/m², with a bare work function of 3.31 eV for TiW and Ti–Zr nearest across (its joined cell's furthest atom, of Zr, moved 1.23 Å; less sure, for a rearranged joined cell and a slab that may have changed form)", "in the same DFT with TiW ending in Ti, Ti at 0.9 Å, W at 1.8 Å, W at 2.7 Å, which ranks 0.47 J/m² behind: contact potential −0.95 eV and work of separation 3.70 J/m², with a bare work function of 3.44 eV for TiW and Ti–Zr nearest across (its joined cell's furthest atom, of Zr, moved 0.82 Å)"], "bonding": "shortest distance across 2.68 Å (W–Zr, the film's atom first); contacts within 1.17 times their covalent radii and 0.7 Å of both atoms' shortest: W–Zr 34.6 per nm² at 2.68–3.37 Å, Ti–Zr 3.1 per nm² at 3.17–3.38 Å", "structure": {"cell_A": [[-1.618, 8.408, 0.0], [-6.473, -5.605, 0.0], [0.0, 0.0, 40.32]], "symbols": "Zr Zr Zr Zr Zr Zr Zr Zr Zr Zr Zr Zr Zr Zr Zr Zr Zr Zr Zr Zr Zr Zr Zr Zr Zr Zr Zr Zr Zr Zr Zr Zr Zr Zr Zr Ti Ti W W Ti Ti W W Ti Ti W W Ti Ti W W Ti Ti W W Ti Ti W W Ti Ti W W Ti Ti W W Ti Ti W W Ti Ti W W Ti Ti W W Ti Ti W W Ti Ti W W Ti Ti W W Ti Ti W W Ti Ti W W", "substrate_atoms": 35, "positions_from_the_learned_potential_A": [[-3.25, -1.87, 7.13], [-4.85, -0.94, 9.56], [-3.24, -1.87, 12.17], [-4.86, -0.93, 14.7], [-3.01, -0.66, 17.54], [-4.87, 0.93, 7.13], [-6.47, 1.87, 9.56], [-4.85, 0.93, 12.17], [-6.59, 1.68, 14.56], [-5.99, 0.54, 17.54], [-1.63, 0.93, 7.13], [-3.24, 1.87, 9.56], [-1.62, 0.93, 12.17], [-3.63, 1.93, 15.03], [-1.36, 1.46, 16.93], [-3.25, 3.74, 7.13], [-4.85, 4.67, 9.56], [-3.24, 3.74, 12.17], [-4.6, 4.97, 14.98], [-3.24, 3.77, 17.68], [-6.48, 3.74, 7.13], [-6.47, -3.74, 9.56], [-6.47, 3.74, 12.17], [-6.25, -3.73, 14.56], [-6.17, 3.28, 16.91], [-6.48, -1.87, 7.13], [-1.62, 4.67, 9.56], [-6.47, -1.87, 12.17], [-1.49, 4.32, 14.98], [-5.54, -2.65, 17.56], [-1.63, 6.54, 7.13], [-1.62, -0.94, 9.56], [-1.62, 6.54, 12.17], [-1.74, -0.72, 14.56], [-2.17, 6.53, 16.92], [-4.04, 1.42, 33.19], [-2.42, -0.44, 32.26], [-1.61, 1.9, 31.44], [-4.04, 1.43, 30.45], [-2.42, -0.44, 29.49], [-1.61, 1.9, 28.52], [-4.04, 1.43, 27.58], [-2.42, -0.44, 26.63], [-1.61, 1.9, 25.66], [-4.04, 1.43, 24.7], [-2.42, -0.44, 23.74], [-1.61, 1.9, 22.78], [-4.04, 1.41, 21.86], [-2.39, -0.44, 20.81], [-1.62, 1.91, 19.89], [-4.0, 1.46, 19.08], [-6.47, -5.59, 33.19], [-6.46, 0.96, 32.26], [-5.65, 3.3, 31.44], [-6.47, -5.58, 30.45], [-6.47, 0.96, 29.49], [-5.66, 3.3, 28.52], [-6.47, -5.58, 27.58], [-6.47, 0.96, 26.63], [-5.66, 3.3, 25.66], [-6.47, -5.57, 24.7], [-6.47, 0.97, 23.74], [-5.66, 3.29, 22.78], [-6.47, -5.58, 21.84], [-6.48, 0.99, 20.81], [-5.65, 3.29, 19.88], [-6.47, -5.58, 19.08], [-3.23, -2.78, 33.19], [-3.23, 3.76, 32.26], [-2.42, 6.1, 31.44], [-3.23, -2.78, 30.45], [-3.23, 3.76, 29.49], [-2.42, 6.1, 28.52], [-3.23, -2.77, 27.58], [-3.23, 3.77, 26.63], [-2.42, 6.1, 25.66], [-3.23, -2.77, 24.7], [-3.23, 3.77, 23.73], [-2.43, 6.1, 22.78], [-3.25, -2.77, 21.86], [-3.23, 3.76, 20.85], [-2.44, 6.09, 19.89], [-4.84, 5.58, 19.1], [-7.28, -1.38, 33.19], [-5.65, -3.25, 32.26], [-4.85, -0.91, 31.44], [-7.28, -1.38, 30.45], [-5.66, -3.24, 29.49], [-4.85, -0.9, 28.52], [-7.28, -1.37, 27.58], [-5.66, -3.24, 26.63], [-4.85, -0.9, 25.66], [-7.28, -1.37, 24.7], [-5.66, -3.25, 23.74], [-4.85, -0.91, 22.81], [-7.26, -1.36, 21.86], [-5.67, -3.27, 20.81], [-4.85, -0.91, 20.0], [-0.86, 4.25, 19.09]], "relaxed_positions_A": [[-3.25, -1.87, 7.13], [-4.85, -0.94, 9.56], [-3.24, -1.87, 12.17], [-4.83, -0.94, 14.67], [-3.04, -0.76, 17.47], [-4.87, 0.93, 7.13], [-6.47, 1.87, 9.56], [-4.85, 0.93, 12.17], [-6.57, 1.66, 14.57], [-5.9, 0.54, 17.45], [-1.63, 0.93, 7.13], [-3.24, 1.87, 9.56], [-1.62, 0.93, 12.17], [-3.62, 1.96, 14.98], [-1.39, 1.39, 16.95], [-3.25, 3.74, 7.13], [-4.85, 4.67, 9.56], [-3.24, 3.74, 12.17], [-4.57, 4.99, 15.01], [-3.22, 3.77, 17.71], [-6.48, 3.74, 7.13], [-6.47, -3.74, 9.56], [-6.47, 3.74, 12.17], [-6.25, -3.73, 14.6], [-6.21, 3.29, 16.93], [-6.48, -1.87, 7.13], [-1.62, 4.67, 9.56], [-6.47, -1.87, 12.17], [-1.47, 4.31, 15.0], [-5.61, -2.63, 17.53], [-1.63, 6.54, 7.13], [-1.62, -0.94, 9.56], [-1.62, 6.54, 12.17], [-1.71, -0.76, 14.57], [-2.11, 6.56, 16.96], [-4.04, 1.42, 33.27], [-2.42, -0.45, 32.35], [-1.61, 1.89, 31.53], [-4.04, 1.42, 30.54], [-2.42, -0.44, 29.58], [-1.61, 1.89, 28.61], [-4.04, 1.43, 27.66], [-2.42, -0.44, 26.71], [-1.61, 1.89, 25.75], [-4.04, 1.43, 24.79], [-2.42, -0.43, 23.78], [-1.61, 1.9, 22.85], [-4.03, 1.39, 21.94], [-2.36, -0.42, 20.83], [-1.61, 1.94, 19.94], [-3.96, 1.43, 19.11], [-6.47, -5.59, 33.27], [-6.46, 0.95, 32.35], [-5.65, 3.29, 31.53], [-6.47, -5.58, 30.54], [-6.47, 0.96, 29.58], [-5.66, 3.3, 28.61], [-6.47, -5.58, 27.66], [-6.47, 0.96, 26.71], [-5.66, 3.3, 25.75], [-6.47, -5.58, 24.79], [-6.46, 0.97, 23.78], [-5.65, 3.29, 22.84], [-6.46, -5.58, 21.93], [-6.48, 1.01, 20.82], [-5.62, 3.28, 19.93], [-6.46, -5.58, 19.09], [-3.23, -2.79, 33.27], [-3.23, 3.76, 32.35], [-2.42, 6.09, 31.53], [-3.23, -2.78, 30.54], [-3.23, 3.76, 29.58], [-2.42, 6.1, 28.61], [-3.23, -2.78, 27.66], [-3.23, 3.76, 26.71], [-2.42, 6.1, 25.75], [-3.23, -2.78, 24.79], [-3.23, 3.77, 23.79], [-2.43, 6.09, 22.85], [-3.26, -2.76, 21.95], [-3.23, 3.77, 20.88], [-2.46, 6.08, 19.94], [-4.88, 5.57, 19.14], [-7.28, -1.39, 33.27], [-5.65, -3.25, 32.35], [-4.85, -0.91, 31.53], [-7.28, -1.38, 30.54], [-5.66, -3.25, 29.58], [-4.85, -0.91, 28.61], [-7.28, -1.38, 27.66], [-5.66, -3.24, 26.71], [-4.85, -0.91, 25.75], [-7.28, -1.38, 24.79], [-5.65, -3.24, 23.79], [-4.85, -0.91, 22.89], [-7.26, -1.36, 21.94], [-5.67, -3.25, 20.85], [-4.84, -0.9, 20.03], [-0.84, 4.28, 19.15]], "largest_force_eV_per_A": 0.066}, "run_times": ["structure search with the learned potential PET-MAD and D3 (99 atoms): 162 s on 16 vCPUs (AMD EPYC).", "r²SCAN+rVV10 relaxation of a slab in our DFT code, 7 runs (35 to 99 atoms): 31 to 234 s each on 16 vCPUs (AMD EPYC).", "r²SCAN+rVV10 single point of a slab in our DFT code, 7 runs (35 to 99 atoms): 36 to 305 s each on 16 vCPUs (AMD EPYC, Intel Xeon)."]}